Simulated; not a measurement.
{"material": "amorphous Ga₈₀Sn₁₂Si₈ oxide", "family": "amorphous oxide semiconductors", "design": {"base": "Ga", "second": "Sn", "second_percent": 12, "third": "Si", "third_percent": 8, "fourth": null, "fourth_percent": 0}, "nominal_atomic_percent": {"Ga": 30.77, "O": 61.54, "Si": 3.08, "Sn": 4.62}, "method": "One cell of this glass, which learned potentials quenched from the melt and DFT then relaxed. One cell's values scatter about the glass's. Springs kept the hot anions from pairing. So fast a quench leaves more disorder than a real glass has, and the composition may really crystallise or unmix. VASP then calculated the cells in r²SCAN+rVV10 at one k-point, without spin. A cell counts as relaxed if no force is over 0.15 eV/Å. A learned potential proposes how the ions follow a strain or a field, and directions in which it slides are pinned. That can leave one cell's modulus a fifth too high. The moduli are Voigt's averages, an upper bound. Neighbours are counted within 1.32 times the cation's usual distance to its three nearest anions, and their means are over the cations. The mean bond length averages each kind of bond's median. The formation energy is from the elements' crystals and molecules, whose runs had their own cutoff and k-meshes, with no correction. The electrons' responses are plain r²SCAN's. The spectrum is of independent electrons on a finer mesh, with the empty bands raised by HSE06's shift. Tauc's line is fitted where α is 30,000 to 200,000 per cm, and no gap is given where it ends well below the cells' lowest transitions. The index is at 633 nm, from ε∞ in a finite field, with that spectrum's dispersion.", "check_against_measurements": {"summary": "Against measurements on dense films and bulk glasses of oxides and oxynitrides, this method's mean error, and its root-mean-square error in a change, were: density 1% low and 5% (45 cases); Young's modulus 18% low and 21% (29 cases); index 1% high and 3% (34 cases); dielectric constant κ 3% low and 37% (76 cases); Tauc gap 13% low and 23% (31 cases, and 1 with no value). Over amorphous materials of all sorts, they were 1% high and 2% for 50 bond lengths, and 1% high and 13% for 53 coordination numbers. No formation energy or thermal conductivity was compared.", "properties": {"density": {"bar": "met", "least_change_taken_as_resolved": "12%"}, "Young's modulus": {"bar": "missed, with an error in a change of 21% (23% among films), against a bar of 11% and 64% for predicting no change", "least_change_taken_as_resolved": "26%"}, "refractive index": {"bar": "missed, with an error in a change of 4.1% among films, against a bar of 3.5% and 19% for predicting no change", "least_change_taken_as_resolved": "7%"}, "dielectric constant κ": {"bar": "missed, with an error in a change of 37% (45% among films), against a bar of 15% and 90% for predicting no change", "least_change_taken_as_resolved": "57%"}, "mean bond length": {"bar": "missed, with an error in a change of 2.7% among films, against a bar of 2% and 22% for predicting no change", "least_change_taken_as_resolved": "4%"}, "mean coordination number": {"bar": "missed, with an error in a change of 13% (15% among films), against a bar of 10% and 69% for predicting no change", "least_change_taken_as_resolved": "17%"}}}, "atoms_in_the_cell": {"Ga": 30, "O": 61, "Si": 3, "Sn": 5}, "density_g_per_cm3": 5.211, "youngs_modulus_gpa": 122.014, "mean_coordination": 4.816, "mean_bond_length_angstrom": 1.911, "formation_energy_ev_per_atom": -2.046, "static_dielectric_constant": 10.596, "refractive_index": 1.88, "bulk_modulus_gpa": 102.685, "shear_modulus_gpa": 46.858, "electronic_dielectric_constant": 3.433, "hse06_gap_between_levels_at_gamma_ev": 3.495, "failures": [], "structure_from_the_learned_potential": {"cubic_cell_side_angstrom": 10.637, "positions_angstrom": {"Ga": [[4.244, 1.976, 7.194], [4.942, 10.444, 9.501], [6.935, 6.308, 6.986], [0.006, 9.111, 9.151], [7.549, 1.567, 10.287], [1.98, 0.02, 5.527], [3.645, 5.577, 0.646], [1.07, 6.1, 3.208], [10.554, 1.917, 8.422], [6.28, 3.861, 5.703], [6.452, 0.794, 5.041], [1.5, 7.458, 6.458], [3.263, 8.212, 3.919], [9.245, 2.139, 5.304], [6.212, 3.021, 2.487], [0.703, 5.114, 8.364], [7.805, 9.217, 0.549], [7.553, 8.604, 8.377], [8.804, 4.159, 1.865], [9.997, 6.67, 0.372], [6.486, 8.793, 3.537], [3.493, 3.705, 3.019], [3.924, 4.569, 8.365], [8.147, 0.89, 2.356], [1.439, 0.675, 10.626], [1.879, 3.177, 6.116], [4.109, 2.326, 10.617], [9.67, 4.825, 6.011], [1.003, 3.719, 0.435], [2.958, 7.459, 8.925]], "O": [[5.91, 9.721, 5.011], [6.883, 9.809, 9.539], [0.129, 3.424, 5.217], [7.534, 7.204, 3.667], [2.655, 5.297, 2.471], [6.686, 4.42, 7.54], [0.533, 0.222, 9.002], [8.56, 5.821, 1.073], [6.597, 1.436, 3.328], [8.61, 0.335, 0.583], [7.741, 2.631, 1.286], [4.527, 2.799, 1.742], [3.621, 3.844, 6.626], [7.371, 4.305, 9.984], [9.99, 5.99, 3.952], [2.339, 2.886, 4.139], [1.073, 3.332, 7.846], [4.982, 7.631, 3.523], [7.398, 4.411, 3.054], [7.572, 9.721, 2.436], [2.828, 3.933, 0.146], [9.444, 8.591, 4.672], [8.559, 6.4, 5.975], [0.272, 5.285, 10.181], [5.684, 2.15, 5.971], [7.516, 6.781, 8.764], [9.378, 8.291, 10.359], [0.056, 3.976, 2.086], [1.201, 9.4, 0.265], [6.625, 7.835, 0.815], [5.968, 5.689, 5.495], [1.932, 7.097, 4.538], [3.427, 9.602, 5.143], [4.936, 0.246, 7.608], [9.201, 9.158, 7.777], [8.238, 0.523, 5.36], [6.411, 8.132, 6.955], [4.797, 5.736, 9.648], [2.58, 1.432, 6.499], [8.274, 2.285, 8.728], [5.75, 1.227, 10.48], [5.356, 5.506, 1.515], [9.342, 1.939, 3.346], [0.661, 7.218, 1.699], [0.644, 0.485, 4.391], [4.465, 2.878, 8.84], [1.129, 7.803, 8.51], [9.308, 4.536, 7.923], [0.552, 5.851, 6.635], [0.975, 9.286, 6.316], [2.852, 7.27, 0.267], [3.337, 7.506, 6.911], [2.494, 5.646, 8.623], [0.222, 2.325, 10.217], [4.252, 8.805, 8.896], [8.175, 3.6, 5.556], [2.643, 8.919, 2.392], [10.162, 1.257, 6.73], [5.107, 4.0, 3.9], [3.267, 0.733, 10.177], [1.659, 1.692, 1.578]], "Si": [[1.878, 8.264, 1.17], [7.928, 3.904, 8.535], [8.931, 7.098, 4.53]], "Sn": [[0.699, 2.142, 3.217], [6.667, 6.099, 10.542], [5.979, 5.846, 3.441], [9.752, 9.998, 6.034], [4.637, 9.057, 6.766]]}}, "structure_relaxed_by_dft": {"cubic_cell_side_angstrom": 10.608, "positions_angstrom": {"Ga": [[4.247, 1.961, 7.181], [4.936, 10.409, 9.494], [6.9, 6.291, 6.979], [0.005, 9.095, 9.112], [7.553, 1.592, 10.26], [1.976, 0.014, 5.52], [3.635, 5.567, 0.648], [1.03, 5.994, 3.166], [10.49, 1.92, 8.404], [6.225, 3.856, 5.672], [6.423, 0.771, 5.004], [1.495, 7.418, 6.419], [3.226, 8.162, 3.906], [9.196, 2.142, 5.288], [6.215, 3.021, 2.465], [0.683, 5.099, 8.346], [7.79, 9.197, 0.553], [7.547, 8.572, 8.369], [8.814, 4.164, 1.914], [9.965, 6.658, 0.361], [6.449, 8.764, 3.475], [3.5, 3.686, 3.008], [3.939, 4.567, 8.34], [8.155, 0.898, 2.339], [1.418, 0.686, 10.602], [1.888, 3.181, 6.118], [4.11, 2.32, 10.59], [9.639, 4.837, 5.955], [1.021, 3.694, 0.459], [2.942, 7.426, 8.903]], "O": [[5.893, 9.661, 4.983], [6.852, 9.772, 9.531], [0.141, 3.406, 5.183], [7.507, 7.187, 3.643], [2.681, 5.28, 2.455], [6.642, 4.402, 7.517], [0.545, 0.233, 8.951], [8.531, 5.8, 1.071], [6.585, 1.426, 3.297], [8.628, 0.345, 0.561], [7.76, 2.648, 1.284], [4.521, 2.761, 1.749], [3.637, 3.844, 6.6], [7.331, 4.266, 9.953], [9.923, 5.94, 3.972], [2.37, 2.878, 4.161], [1.065, 3.314, 7.836], [4.944, 7.596, 3.474], [7.391, 4.412, 3.075], [7.585, 9.698, 2.425], [2.844, 3.915, 0.13], [9.441, 8.573, 4.628], [8.522, 6.424, 5.981], [0.27, 5.257, 10.168], [5.674, 2.126, 5.95], [7.506, 6.748, 8.761], [9.332, 8.274, 10.312], [0.119, 4.069, 2.147], [1.163, 9.386, 0.277], [6.599, 7.81, 0.848], [5.921, 5.703, 5.483], [1.892, 7.033, 4.503], [3.415, 9.561, 5.128], [4.935, 0.235, 7.596], [9.174, 9.147, 7.738], [8.22, 0.506, 5.29], [6.383, 8.115, 6.962], [4.788, 5.755, 9.618], [2.572, 1.423, 6.499], [8.282, 2.279, 8.678], [5.756, 1.234, 10.465], [5.357, 5.454, 1.512], [9.331, 1.988, 3.317], [0.639, 7.192, 1.705], [0.642, 0.47, 4.364], [4.477, 2.871, 8.818], [1.105, 7.755, 8.488], [9.276, 4.546, 7.891], [0.559, 5.812, 6.6], [0.97, 9.249, 6.305], [2.823, 7.253, 0.274], [3.333, 7.467, 6.881], [2.483, 5.617, 8.599], [0.181, 2.324, 10.213], [4.222, 8.78, 8.879], [8.14, 3.611, 5.539], [2.627, 8.916, 2.389], [10.12, 1.257, 6.699], [5.106, 3.979, 3.905], [3.258, 0.72, 10.169], [1.633, 1.763, 1.58]], "Si": [[1.851, 8.247, 1.181], [7.902, 3.897, 8.497], [8.89, 7.091, 4.521]], "Sn": [[0.716, 2.169, 3.263], [6.655, 6.072, 10.531], [5.958, 5.832, 3.439], [9.728, 9.975, 5.994], [4.619, 9.025, 6.752]]}}, "run_times": ["melt and quench on the learned potential PET-MAD-S 1.6 (with VASP's single points, to correct its pressure), 6 runs (96 to 99 atoms): 1,954 to 3,458 s each on 16 vCPUs (AMD EPYC, Intel Xeon).", "r²SCAN+rVV10 relaxation in VASP, 6 runs (96 to 99 atoms): 832 to 2,189 s each on 16 vCPUs (AMD EPYC).", "r²SCAN response to a field in VASP, 4 runs (96 to 99 atoms): 1,171 to 2,481 s each on 16 vCPUs (AMD EPYC, Intel Xeon).", "r²SCAN+rVV10 force constants in VASP, 4 runs (96 to 99 atoms): 744 to 1,647 s each on 16 vCPUs (AMD EPYC).", "r²SCAN+rVV10 elastic constants in VASP, 6 runs (96 to 99 atoms): 1,375 to 2,469 s each on 16 vCPUs (AMD EPYC, Intel Xeon).", "HSE06 levels in VASP, 4 runs (96 to 99 atoms): 217 to 447 s each on 16 vCPUs (AMD EPYC, Intel Xeon).", "r²SCAN optical spectrum in VASP, 4 runs (96 to 99 atoms): 1,568 to 2,168 s each on 16 vCPUs (AMD EPYC)."]}